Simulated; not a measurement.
{"film": "amorphous In–Zn oxide (In:Zn = 2:1)", "defect": "an oxygen vacancy", "method": "Plane-wave PAW DFT in VASP 6.6.1, with the potentials In_d, Ga_d_GW, Zn, O and H, at 450 eV, in a periodic amorphous cell of about 72 metal atoms, made self-consistent at the one k-point (¼, ¼, ¼). Each run begins with a rough one in PBEsol, which in a charged cell gives a BRMIX warning, as it starts from neutral atoms. Every run is a single point at a structure that r²SCAN relaxed in our DFT code, in a cell that a learned potential had quenched. A defect's structure is a minimum from a search about one site. It needn't be the lowest there, nor its charge the stable one. The cell has one defect for about 100 O, and a uniform background cancels any charge. Its O are matched to the perfect film's by the least movement, which also names any vacant site, and a distance from the defect is from the nearest of that site and its H. r²SCAN and LAK are meta-GGAs, and HSE06 is a screened hybrid. A shift is a core electron's binding energy, as XPS sees it, less its element's mean in the perfect cell. An initial-state shift has no hole, and is that of the depth of r²SCAN's 1s level, for the metals too. A shift with the hole comes from the cost in total energy of taking an electron from one atom's O 1s, In 3d, Ga 2p or Zn 2p shell and out of the cell, while the valence electrons relax, without spin, and the atoms and the other core electrons are held. That cost less the 1s level's depth is set against its mean over eight O, or two atoms of that metal, drawn at random from the perfect cell, and the difference is added to the initial-state shift. A defect's cell is aligned with the perfect one on the levels of the half of the atoms that lie furthest from the defect. The atoms described are any hydroxyl's O, the nearest metal to any H on metal and, where electrons are trapped, the nearby metal or pair of metals whose spheres gain most s electrons in r²SCAN. Beside an H, those must also match the metals that hold the electrons in our DFT code. If that leaves no O or no metal, the most changed one is added, which is that within 4 Å whose 1s level the defect moves most, up or down. In, Ga and Zn count as bonded to O within 2.65, 2.35 and 2.5 Å, and to H within 2.45, 2.2 and 2.25, and H to O within 1.3.", "film's_making": "The film is modelled by 8 cubic, periodic and stoichiometric cells of 168 atoms, with no surface and no hydrogen of their own. A learned potential cooled each from a melt, at 30 K/ps from 1,900 to 700 K, at no pressure. Most compositions were cooled more slowly, but those like this one then tend to crystallise. r²SCAN relaxed the cells to zero pressure, though a cube keeps a shear stress of about 1 GPa, and aged them: it put a vacancy (neutral, and +2) or a proton at each O, or a hydride beside each metal atom, relaxed, undid that and relaxed again, and kept any form that was over 0.04 eV lower with no O–O or metal–metal bond. A wider search can still find lower ones. A sputtered or ALD film isn't made so, and its structure may differ.", "known_errors": "An initial-state shift can have the wrong sign beside a defect: in our first 450 or so defects, r²SCAN's hole added 0.4 to 1.0 eV at a hydroxyl, and took 0.3 to 1.0 eV from a metal with trapped electrons, 0.2 ± 0.1 from a hydride's metal and 0.1 ± 0.2 from an O beside a vacancy. Beside a charged defect that was alone, with no free carriers, the shifts would be roughly 0.2 eV higher for each positive charge and lower for each negative one, which can be 100% of them, and that isn't added. The few drawn atoms leave the zero of the shifts with a hole unsure by about 0.04 eV, or 8% of a shift of 0.5 eV. In five defects' cells, a cutoff of 600 eV or four k-points moved r²SCAN's shifts by at most 0.01 eV, or 2% of their mean size. Between gases, such shifts were within about 5% of those of PySCF with all electrons, though each metal had only two or three gases. No larger cell was tried, and no second code has repeated a film.", "lab_check": "Against hydroxyls' measured O 1s shifts in eight crystalline hydroxides and oxyhydroxides, r²SCAN's were 14% (0.16 eV) off on average, mostly too small, which passes our bar of 25%. LAK's and HSE06's were 12% off. In amorphous InGaZnO₄, ZnGa₂O₄ and ZnAl₂O₄, seven separations of O 1s from a metal's line, less the same in that metal's own oxide, were 92% (0.23 eV) off in r²SCAN, which misses that bar, though the sources themselves scatter by 0.1 to 0.3 eV. The shifts of metal–metal bonds in GaSe and InSe had the right sign and were 33% too small, but are too few for a test. No shift at a vacancy or a hydride was checked.", "series": "XPS shifts: oxygen vacancies in amorphous In–Zn oxide (In:Zn = 2:1)", "cell": {"name": "cell 3, site 115", "atoms_with_no_defect": "In48 Zn24 O96", "side_Å": 13.03, "film's_density_g/cm³": 6.48}, "charge": "+2", "metals_about_the_vacant_site_in_the_perfect_film": "In3Zn", "atoms_within_4_Å_of_the_defect_or_described_below,_by_their_numbers_in_this_cell,_xyz_in_Å": "the vacant site: 0.00 0.00 0.00; Zn 53: 1.27 -0.48 -1.66; O 122: -0.84 0.61 1.96; O 130: 1.99 1.04 -0.70; In 33: 0.79 -0.82 2.14; In 36: -2.37 0.83 0.00; O 110: -1.23 2.32 -0.72; O 82: -0.16 -2.55 1.27; In 10: 0.66 2.92 -0.21; O 75: -2.82 -1.08 0.59; O 80: 2.09 -2.20 -1.40; O 149: 0.84 -0.47 -3.46; Zn 52: -0.25 2.38 2.79; O 126: 1.41 2.99 1.70; O 114: 2.64 -1.76 2.05; O 88: -3.15 0.76 -2.14; O 93: 1.67 0.66 3.51; Zn 66: 3.01 -2.58 0.26; In 30: -2.03 -0.51 3.39", "about_this_form": ["The film doesn't go back once this defect is undone, so its changes include a lasting rearrangement."], "atoms": [{"line": "O 1s of atom 122", "is": "the most changed O within 4 Å", "neighbours_(and_how_many_O_each_metal_has)": "Zn at 2.04 Å (4 O), In at 2.17 Å (5 O), In at 2.18 Å (5 O), In at 2.50 Å (5 O)", "from_the_defect_Å": 2.21, "in_the_perfect_film": "Zn at 1.98 Å (5 O), In at 2.06 Å (5 O), In at 2.24 Å (6 O)", "moved_from_there_Å": 0.96, "initial-state_shift_in_r²SCAN_eV": 0.41, "of_which_the_change_from_the_perfect_film_eV": 0.55, "shift_with_the_hole_eV": {"r²SCAN": 0.14, "LAK": 0.15, "HSE06": 0.15}}, {"line": "In 3d of atom 30", "is": "the most changed metal within 4 Å", "neighbours": "O at 2.03, 2.12, 2.18, 2.24 and 2.26 Å; nearest metal In at 3.08 Å", "from_the_defect_Å": 3.99, "in_the_perfect_film": "O at 2.03, 2.06, 2.15, 2.22 and 2.22 Å; nearest metal Zn at 2.98 Å", "moved_from_there_Å": 0.17, "initial-state_shift_in_r²SCAN_eV": 0.18, "of_which_the_change_from_the_perfect_film_eV": 0.48, "shift_with_the_hole_eV": {"r²SCAN": 0.1, "LAK": 0.13, "HSE06": 0.14}}], "other_atoms_within_4_Å": {"columns": "the atom (and its neighbours), its distance from the defect in Å, its initial-state shift in r²SCAN, and the change in that from the perfect film, in eV", "rows": ["Zn 53 (3 O, was 4 O) 2.14 0.96 0.43", "O 130 (In3Zn) 2.35 0.78 0.45", "In 33 (5 O) 2.43 0.23 -0.22", "In 36 (5 O) 2.51 0.02 0.12", "O 110 (In3, was In4) 2.73 -0.09 -0.25", "O 82 (In2Zn) 2.85 -0.49 -0.09", "In 10 (5 O) 3.00 0.06 -0.21", "O 75 (In3) 3.07 -0.04 0.35", "O 80 (Zn4) 3.34 0.57 0.16", "O 149 (InZn2) 3.59 -0.04 -0.09", "Zn 52 (4 O, was 5 O) 3.68 -0.14 0.04", "O 126 (In3Zn) 3.72 0.28 -0.44", "O 114 (In2Zn2) 3.78 0.01 -0.01", "O 88 (In4, was In3) 3.88 -0.28 -0.04", "O 93 (In3, was In3Zn) 3.94 -0.17 -0.40", "Zn 66 (4 O) 3.97 -0.28 -0.05"]}, "initial-state_shifts_in_r²SCAN_of_the_cell's_95_O": {"mean_change_from_the_perfect_film_of_the_11_within_4_Å_eV": 0.02, "greatest_eV": {"here": 0.93, "at_the_same_sites_in_the_perfect_film": 0.72}, "number_over_+0.8_eV": {"here": 1, "at_the_same_sites_in_the_perfect_film": 0}}, "rough_addition_to_the_shifts_beside_the_defect_if_it_were_alone,_with_no_background_or_free_carriers,_as_a_point_charge_in_the_film's_calculated_static_permittivity_eV": 0.36, "mean_seconds_for_one_hole_on_16_vCPUs,_with_the_last_two_starting_from_r²SCAN's_orbitals": {"the start in PBEsol": 174, "r²SCAN": 353, "LAK": 414, "HSE06": 1746}, "run_times": ["r²SCAN ground state, with core levels and field gradients, in VASP, 2 runs (167 to 168 atoms): 779 to 948 s each on 16 vCPUs (Intel Xeon).", "single points with a core hole in r²SCAN, then LAK, then HSE06, in VASP, 2 runs (167 atoms): 2,130 to 3,247 s each on 16 vCPUs (AMD EPYC, Intel Xeon).", "LAK ground state, with core levels and field gradients, in VASP (167 atoms): 663 s on 16 vCPUs (AMD EPYC).", "HSE06 ground state, with core levels and field gradients, in VASP (167 atoms): 2,504 s on 16 vCPUs (AMD EPYC)."]}